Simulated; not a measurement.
{"title": "On bare rutile SnO₂(110), PCl₃ hands one Cl to one Sn atom, while the rest of it bonds to an O atom", "sort": "barrier of a ligand's transfer to an oxide", "process": "A model of a step in thermal atomic layer etching. Materials and reagents are varied systematically, so this pair needn't be a known or workable etch.", "equation": "O* + PCl₃ → O–PCl₂* + Cl*", "notation": "A star marks what is bound to the surface. Each gas is the one written molecule, though some would condense or form dimers, as those of Al and Ga do strongly.", "surface": "bare rutile SnO₂(110). The reacting atom is one of the top Sn atoms, chosen for its low coordination. It starts with 5 O as neighbours. Only paths that hand the ligand to that atom were searched.", "series": [{"series": "On oxides, PCl₃ hands one Cl to a metal atom, while the rest of it bonds to an O atom", "what_changes": "the surface", "here": "bare rutile SnO₂(110)"}, {"series": "On the (110) face of a rutile dioxide, PCl₃ hands one Cl to a metal atom, while the rest of it bonds to an O atom", "what_changes": "the compound", "here": "SnO₂"}, {"series": "On bare rutile SnO₂(110), a reagent hands one Cl to one Sn atom, while the rest of it bonds to an O atom", "what_changes": "the reagent", "here": "PCl₃"}], "method": {"slab": "The slab was cut from the bulk crystal, with 4 trilayers, of which the lowest 2 are held. Its back is bare and relaxed. For this record DFT relaxed all but the 72 held atoms of the slab's 144 (Sn₄₈O₉₆), in a periodic cell of 11.71 by 11.71 Å at 70° (1.29 nm²) that is 30 Å high.", "dft": "Plane-wave PAW DFT, with a cutoff of 540 eV (around which the plane waves fade out), the Γ point alone, Gaussian smearing of 0.02 eV and a dipole correction. Each gas is one molecule in a box, at the same cutoff. Structures were converged on r²SCAN+rVV10's own forces, to 0.03 eV/Å unless a doubt says otherwise, by our optimiser, in which a learned potential only chooses the next point. Each energy is then a single point with a search for lower electronic states, magnetic ones included. The values in HSE06-D3(BJ), rev-vdW-DF2 and RPBE are such single points on r²SCAN+rVV10's structures, and not those methods' own minima or saddles. RPBE has no dispersion term, so can put a state that dispersion binds, as it does a large adsorbed molecule, far too high.", "search": "Paths were searched with the potential PET-MAD (PET-MAD-S 1.6, learned from r²SCAN without spin), with D3(BJ) added. From 24 choices of reacting atoms it relaxed 195 poses with the bonds half made, tried to climb from 13 of them to saddles, and drove the bonds from 20 other starts, and found 24 paths, repeats included. The choices were of these sorts: P goes to a bridging O that isn't bonded to that Sn atom; P goes to a bridging O of the same Sn atom. 2 of the lowest paths were then tried in DFT. The record gives one that runs downhill from the gas if there is one, and otherwise the lowest, preferring those without side reactions. Each saddle has a negative curvature in DFT, and was followed down on both sides. A lower path, or another reaction altogether, may exist. Any barrier between the gas and the path's start wasn't searched for in DFT. The lowest minimum of the search for adsorbed states was set aside by a later check, since the gas is already well on its way to a product there.", "zero_point_terms": "They are harmonic, from the vibrations of 13 atoms at and around the reacting bonds, with all the others held.", "warnings": "The optimiser's points go through the program's interface for dynamics, which can warn of a trajectory's energy whenever the search jumps to an unrelated structure. A real change of electronic state at a given structure shows against its single point, and is then listed as a doubt."}, "known_errors": ["This sort of step hasn't been checked against measurements on surfaces.", "A search with twice the effort and another seed led DFT to a highest saddle or a product over 0.1 eV lower in 8 of 28 repeated cases (by up to 1.19 eV), and to another sort of outcome in 3. On bare oxides alone, it found a lower one in 4 of 7. A finer k-mesh changed 14 cases' energies by 0.003 eV on average (0.4% of their mean size), and by at most 0.01.", "Molecules and crystals passed our check of the changes between like cases, against measured or tabulated enthalpies, which include the vibrations that these energies lack. r²SCAN+rVV10's mean errors, with their shares of the enthalpies' mean size, were 0.17 eV (5%) for 19 sublimations of halides, 0.10 eV (9%) for 13 gaseous dimers and adducts, 0.31 eV (33%) for 9 gas reactions that each exchange two to four F for Cl (half of it from InF₃ alone) and 0.33 eV (35%) for 4 reactions that form gaseous acetylacetonates. In the first two groups its values mostly lie above the enthalpies. On r²SCAN+rVV10's structures the four shares were 4, 8, 50 and 52% in HSE06-D3(BJ); 11, 10, 39 and 46% in rev-vdW-DF2; 43, 42, 41 and 53% in RPBE; 4, 5, 35 and 24% in ωB97M-V.", "Energies are electronic ones, extrapolated to no smearing, with no zero-point, thermal or entropy terms and no spin–orbit coupling. They hold for this slab and coverage, and the slab's size wasn't varied for this case.", "Products in which the halogen has also taken the site of one of the surface's O weren't sought, so the series leave out the few that turned up. "], "doubts": ["Binding on this face changes with the number of layers. On the bare slab, split water is bound about 0.1 eV (6%) more weakly than with five or six.", "Some of these results are doubtful; see the notes after them."], "reacting_bonds": {"site_and_mechanism": "P goes to a bridging O that isn't bonded to that Sn atom", "bonds_to_form": ["Cl146–Sn116", "P145–O139"], "bonds_to_break": ["P145–Cl146"]}, "outcome": "One saddle was found on the path.", "values": [{"quantity": "barrier", "definition": "The energy of the saddle less that of the path's start.", "eV": {"r²SCAN+rVV10": 0.06, "HSE06-D3(BJ)": 0.11, "rev-vdW-DF2": 0.01, "RPBE": 0.13}, "agreement": "The slab's 3 methods with dispersion span 0.10 eV.", "zero_point_term_to_add_eV": {"r²SCAN+rVV10": -0.02}}, {"quantity": "saddle's energy from the gas", "definition": "The energy of the saddle less that of the reactants apart. It's negative where the saddle lies below the gas's level.", "eV": {"r²SCAN+rVV10": -1.21, "HSE06-D3(BJ)": -1.19, "rev-vdW-DF2": -1.06, "RPBE": 0.29}, "agreement": "The slab's 3 methods with dispersion agree on the sign, and span 0.15 eV, or 12% of r²SCAN+rVV10's value. RPBE, without dispersion, has the opposite sign to r²SCAN+rVV10.", "zero_point_term_to_add_eV": {"r²SCAN+rVV10": 0.01}}, {"quantity": "reverse barrier", "definition": "The energy of the saddle less that of the path's end.", "eV": {"r²SCAN+rVV10": 1.62, "HSE06-D3(BJ)": 1.74, "rev-vdW-DF2": 1.33, "RPBE": 1.38}, "agreement": "The slab's 3 methods with dispersion span 0.41 eV, or 25% of r²SCAN+rVV10's value.", "zero_point_term_to_add_eV": {"r²SCAN+rVV10": -0.03}}, {"quantity": "largest rise", "definition": "Each method's own largest rise from one state to a later one, between the reactants and the products, among the states that it calculated. In r²SCAN+rVV10 it's from the path's start to the saddle.", "eV": {"r²SCAN+rVV10": 0.06, "HSE06-D3(BJ)": 0.11, "rev-vdW-DF2": 0.01, "RPBE": 0.29}, "agreement": "The slab's 3 methods with dispersion span 0.10 eV.", "zero_point_term_to_add_eV": {"r²SCAN+rVV10": -0.02}}, {"quantity": "adsorption energy", "definition": "The energy of the adsorbed complex less that of the reactants apart. It's negative where the gas binds. That state is a chemically bound adduct, with P145–O140 formed. Only places near the reacting sites were searched.", "eV": {"r²SCAN+rVV10": -2.02, "HSE06-D3(BJ)": -1.95, "rev-vdW-DF2": -2.31, "RPBE": -1.41}, "agreement": "The slab's 3 methods with dispersion agree on the sign, and span 0.36 eV, or 18% of r²SCAN+rVV10's value. RPBE, without dispersion, has the same sign as r²SCAN+rVV10.", "zero_point_term_to_add_eV": {"r²SCAN+rVV10": 0.07}}, {"quantity": "reaction energy", "definition": "The energy of the path's end less that of the reactants apart. It's negative where the step releases energy. The product is the minimum in which this path ends, and may not be the lowest.", "eV": {"r²SCAN+rVV10": -2.83, "HSE06-D3(BJ)": -2.93, "rev-vdW-DF2": -2.39, "RPBE": -1.09}, "agreement": "The slab's 3 methods with dispersion agree on the sign, and span 0.54 eV, or 19% of r²SCAN+rVV10's value. RPBE, without dispersion, has the same sign as r²SCAN+rVV10.", "zero_point_term_to_add_eV": {"r²SCAN+rVV10": 0.04}}, {"quantity": "reaction energy to the lowest product found", "definition": "The same equation's energy, to the lowest product of a separate search over sites and conformers, which a learned potential proposed and DFT relaxed. No path to that product was calculated. This case's series take this value. Its route or site: P goes to a bridging O that isn't bonded to that Sn atom. In it Sn116 is bonded to O128, O127, O134, O133, O104 and Cl148; O140 is bonded to P145, Sn122 and Sn121; P145 is bonded to O140, Cl147 and Cl146; Cl148 is bonded to Sn116.", "eV": {"r²SCAN+rVV10": -3.01, "HSE06-D3(BJ)": -3.12, "rev-vdW-DF2": -2.54, "RPBE": -1.25}, "agreement": "The slab's 3 methods with dispersion agree on the sign, and span 0.58 eV, or 19% of r²SCAN+rVV10's value. RPBE, without dispersion, has the same sign as r²SCAN+rVV10."}], "rate_constants": {"about": "log₁₀ of rates in s⁻¹ over one saddle at one site, by harmonic transition-state theory. Each takes its method's energies, and r²SCAN+rVV10's quantum vibrations of the atoms that the zero-point terms cover, with those under 50 cm⁻¹ raised to that. The spread is that of the methods with dispersion. It isn't the whole error, since tunnelling, other paths, anharmonic motion and the other atoms' entropy are left out. None is given where a barrier is too low for the theory, or from a molecule that the method binds by under 3kT. They haven't been checked against measurements, and aren't rates of growth or etching.", "tables": [{"of": "From the path's start over the saddle. The molecule can desorb instead, so this doesn't rank gases by how readily they react.", "rates": [{"celsius": 150, "log10_per_second": {"r²SCAN+rVV10": 11.7, "HSE06-D3(BJ)": 11.0, "rev-vdW-DF2": null, "RPBE": null}}, {"celsius": 250, "log10_per_second": {"r²SCAN+rVV10": 11.8, "HSE06-D3(BJ)": 11.3, "rev-vdW-DF2": null, "RPBE": null}}, {"celsius": 350, "log10_per_second": {"r²SCAN+rVV10": 11.9, "HSE06-D3(BJ)": 11.4, "rev-vdW-DF2": null, "RPBE": null}}]}, {"of": "Backwards from the path's end over the saddle.", "rates": [{"celsius": 150, "log10_per_second": {"r²SCAN+rVV10": -6.5, "HSE06-D3(BJ)": -8.0, "rev-vdW-DF2": -3.1, "RPBE": -3.7}, "spread_in_decades": 4.9}, {"celsius": 250, "log10_per_second": {"r²SCAN+rVV10": -2.8, "HSE06-D3(BJ)": -4.0, "rev-vdW-DF2": -0.1, "RPBE": -0.5}, "spread_in_decades": 3.9}, {"celsius": 350, "log10_per_second": {"r²SCAN+rVV10": -0.4, "HSE06-D3(BJ)": -1.4, "rev-vdW-DF2": 2.0, "RPBE": 1.6}, "spread_in_decades": 3.4}]}]}, "notes": ["HSE06-D3(BJ)'s values are less sure, since the program warned of the adsorbed complex (gap may close)."], "states": {"about": "All of these are r²SCAN+rVV10's, unless a key names another method. An atom's number is its place in the cell, and a bonded neighbour is any atom within about 1.3 times the sum of the covalent radii, which at a saddle can be a mere contact. Energies count from the surface before the step, with any arriving gas far away. An imaginary wavenumber is from DFT's curvature along a direction that the optimiser's model gave, so its size is a lower limit. A slab's gap and edges are those of the whole thin slab at its k-points, surface states and underside included, so they aren't the material's own. Where a molecule has no bound empty level, its LUMO is a state of its box. The dipole is the whole cell's, and is positive where its positive end is on top. A bond is called parted once it's over a fifth longer than at first, so its atoms can still be bonded neighbours.", "in_order": [{"state": "the surface before the step", "is": "a minimum", "bonded_neighbours_Å": {"Sn116": "O104 1.98, O127 2.05, O128 2.05, O134 2.05, O133 2.05", "O139": "Sn126 1.98, Sn121 1.98"}, "bader_charges_e": {"Sn116": 2.53, "O139": -1.22}, "gap_eV": {"r²SCAN+rVV10": 1.44, "HSE06-D3(BJ)": 2.43}, "band_edges_from_the_vacuum_eV": {"r²SCAN+rVV10": {"highest_filled": -7.84, "lowest_empty": -6.4}, "HSE06-D3(BJ)": {"highest_filled": -8.65, "lowest_empty": -6.22}}, "dipole_e_Å": -0.02}, {"state": "the arriving gas", "is": "a molecule of PCl₃", "lengths_Å": {"P145–Cl146": 2.06}, "bonded_neighbours_Å": {"P145": "Cl147 2.06, Cl146 2.06, Cl148 2.06", "Cl146": "P145 2.06"}, "bader_charges_e": {"P145": 1.64, "Cl146": -0.55}, "homo_lumo_gap_eV": {"r²SCAN+rVV10": 5.21, "HSE06-D3(BJ)": 6.04}}, {"state": "the adsorbed complex", "is": "a minimum off the path, the lowest that was found with the gas whole, which may lie at another site", "energy_eV": -2.02, "lengths_Å": {"P145–Cl146": 1.96, "P145–O140": 1.5, "P145–Sn122": 3.48}, "bonded_neighbours_Å": {"Sn122": "O141 1.97, O111 2.02, O134 2.07, O110 2.07, O131 2.07, O140 2.36", "O140": "P145 1.50, Sn122 2.36, Sn121 2.46", "P145": "O140 1.50, Cl146 1.96, Cl148 1.97, Cl147 1.97", "Cl146": "P145 1.96"}, "bader_charges_e": {"Sn122": 2.52, "O140": -1.51, "P145": 3.26, "Cl146": -0.56, "sum over the atoms from the gas": 1.56}, "gap_eV": {"r²SCAN+rVV10": 0.65, "HSE06-D3(BJ)": 0.77}, "dipole_e_Å": 1.49, "other_bonds_since_the_reactants": "O140–P145 formed, and Sn121–O140 parted"}, {"state": "the path's start", "is": "a minimum", "energy_eV": -1.27, "lengths_Å": {"Cl146–Sn116": 2.75, "P145–O139": 2.83, "P145–Cl146": 2.17}, "bonded_neighbours_Å": {"Sn116": "O104 2.01, O127 2.04, O128 2.05, O134 2.06, O133 2.06, Cl146 2.75", "O139": "Sn126 2.00, Sn121 2.00", "P145": "Cl148 2.04, Cl146 2.17, Cl147 2.17", "Cl146": "P145 2.17, Sn116 2.75"}, "bader_charges_e": {"Sn116": 2.54, "O139": -1.23, "P145": 1.54, "Cl146": -0.46, "sum over the atoms from the gas": 0.1}, "gap_eV": {"r²SCAN+rVV10": 1.5, "HSE06-D3(BJ)": 2.38}, "dipole_e_Å": 0.47, "other_bonds_since_the_reactants": "Sn115–Cl147 formed"}, {"state": "the saddle", "is": "a saddle", "energy_eV": -1.21, "lengths_Å": {"Cl146–Sn116": 2.61, "P145–O139": 2.36, "P145–Cl146": 2.37}, "angles_deg": {"P145–Cl146–Sn116": 94, "Cl146–P145–O139": 147}, "imaginary_wavenumber_per_cm": 103, "bonded_neighbours_Å": {"Sn116": "O104 2.04, O127 2.05, O128 2.06, O134 2.06, O133 2.07, Cl146 2.61", "O139": "Sn121 2.04, Sn126 2.05", "P145": "Cl148 2.03, Cl147 2.18, Cl146 2.37, Sn121 3.03", "Cl146": "P145 2.37, Sn116 2.61"}, "bader_charges_e": {"Sn116": 2.54, "O139": -1.21, "P145": 1.48, "Cl146": -0.47, "sum over the atoms from the gas": 0.05}, "gap_eV": {"r²SCAN+rVV10": 1.31, "HSE06-D3(BJ)": 1.99}, "dipole_e_Å": 0.37, "other_bonds_since_the_reactants": "Sn115–Cl147 and Sn121–P145 formed"}, {"state": "the path's end", "is": "a minimum", "energy_eV": -2.83, "lengths_Å": {"Cl146–Sn116": 2.36, "P145–O139": 1.59, "P145–Cl146": 3.86}, "bonded_neighbours_Å": {"Sn116": "O127 2.07, O134 2.09, O128 2.09, O133 2.10, O104 2.11, Cl146 2.36", "O139": "P145 1.59, Sn121 2.23, Sn126 2.24", "P145": "O139 1.59, Cl148 2.03, Cl147 2.25", "Cl146": "Sn116 2.36"}, "bader_charges_e": {"Sn116": 2.51, "O139": -1.47, "P145": 1.89, "Cl146": -0.59, "sum over the atoms from the gas": 0.28}, "gap_eV": {"r²SCAN+rVV10": 1.32, "HSE06-D3(BJ)": 2.22}, "dipole_e_Å": 0.16, "other_bonds_since_the_reactants": "Sn115–Cl147 formed"}]}, "structures": {"about": "Positions in Å of the reacting groups and the atoms that hold them, with the vacuum along +z. The minima and saddles are r²SCAN+rVV10's. The slab is periodic in its plane, so two bonded atoms may be printed a cell apart.", "the path's start": "O104 12.42 4.59 15.36; Sn115 9.77 2.75 17.37; Sn116 12.41 4.60 17.37; Sn121 13.02 0.91 17.64; Sn126 10.38 -0.91 17.71; O127 10.37 4.70 17.50; O128 13.02 6.54 17.59; O133 11.82 2.63 17.56; O134 14.46 4.48 17.53; O139 11.69 0.06 18.87; P145 11.95 2.45 20.36; Cl146 12.43 4.55 20.11; Cl147 9.81 2.72 20.11; Cl148 11.99 2.39 22.39", "the saddle": "O104 12.41 4.59 15.39; Sn115 9.76 2.75 17.36; Sn116 12.41 4.59 17.43; Sn121 13.05 0.90 17.56; Sn126 10.38 -0.91 17.71; O127 10.37 4.69 17.50; O128 13.03 6.55 17.60; O133 11.82 2.61 17.47; O134 14.47 4.48 17.51; O139 11.69 0.14 18.88; P145 11.96 2.14 20.10; Cl146 12.44 4.46 20.04; Cl147 9.81 2.55 20.05; Cl148 12.10 1.76 22.09", "the path's end": "O104 12.41 4.59 15.43; Sn115 9.78 2.74 17.38; Sn116 12.42 4.58 17.55; Sn121 13.10 0.98 17.51; Sn126 10.31 -0.98 17.57; O127 10.35 4.67 17.48; O128 13.04 6.57 17.49; O133 11.82 2.56 17.43; O134 14.51 4.48 17.44; O139 11.63 0.16 18.98; P145 11.50 0.89 20.39; Cl146 12.53 4.57 19.90; Cl147 9.81 2.32 20.02; Cl148 10.42 -0.47 21.45"}, "notes_on_the_results": {"doubts": ["Off the path, the search met a minimum at -2.02 eV in r²SCAN+rVV10, in which bonds have already changed (O140–P145 formed, and Sn121–O140 parted). So there may be an easier way, and that minimum counts only for the adsorption energy.", "In the adsorbed complex P145–O140 is only 1.50 Å long, as a double bond is. So the gas has all but taken that O from the surface, and values that count from or to this state include that reaction."]}, "run_times": ["search for a molecule's low forms with the learned potential OrbMol-v2 (4 atoms): 13 s on 8 vCPUs (Intel Xeon).", "search for the step's paths with the learned potential PET-MAD and D3(BJ) (148 atoms): 4,620 s on 16 vCPUs (AMD EPYC).", "r²SCAN+rVV10 relaxation, with the learned potential PET-MAD choosing the steps, 7 runs (144 to 148 atoms): 44 to 256 s each on 16 vCPUs (AMD EPYC, Intel Xeon).", "r²SCAN+rVV10 single point, with a search for lower electronic states, 10 runs (144 to 148 atoms): 69 to 140 s each on 16 vCPUs (AMD EPYC, Intel Xeon 6975P-C).", "r²SCAN+rVV10 relaxation of a molecule in the DFT code, with the learned potential PET-MAD choosing the steps (4 atoms): 23 s on 8 vCPUs (AMD EPYC).", "r²SCAN+rVV10 single point of a molecule in the DFT code, with a search for lower electronic states (4 atoms): 28 s on 8 vCPUs (AMD EPYC).", "r²SCAN+rVV10 search for saddles and their ends in the DFT code, with the learned potential PET-MAD choosing the steps (148 atoms): 940 s on 16 vCPUs (Intel Xeon).", "search for the lowest product with the learned potential PET-MAD and D3(BJ) (148 atoms): 705 s on 16 vCPUs (AMD EPYC).", "rev-vdW-DF2 single point, with a search for lower electronic states, 3 runs (144 to 148 atoms): 54 to 111 s each on 16 vCPUs (AMD EPYC, AMD EPYC 9755).", "RPBE single point, with a search for lower electronic states, 3 runs (144 to 148 atoms): 57 to 126 s each on 16 vCPUs (Intel Xeon, Intel Xeon 6975P-C).", "HSE06-D3(BJ) single point, with a search for lower electronic states, 2 runs (148 atoms): 19 to 20 s each on one H100.", "ωB97M-V single point, with a search for lower electronic states (148 atoms): 48 s on one H100.", "rev-vdW-DF2 single point of a molecule in the DFT code, with a search for lower electronic states (4 atoms): 19 s on 8 vCPUs (Intel Xeon).", "RPBE single point of a molecule in the DFT code, with a search for lower electronic states (4 atoms): 11 s on 8 vCPUs (Intel Xeon).", "HSE06-D3(BJ) single point of a molecule in the DFT code, with a search for lower electronic states (4 atoms): 16 s on 8 vCPUs (AMD EPYC).", "HSE06-D3(BJ) single point, with a search for lower electronic states (144 atoms): 645 s on 16 vCPUs (Intel Xeon Platinum 8488C).", "rev-vdW-DF2 single points on 3 structures in the DFT code, with a search for lower electronic states (148 atoms): 379 s on 16 vCPUs (Intel Xeon).", "RPBE single points on 3 structures in the DFT code, with a search for lower electronic states (148 atoms): 136 s on 16 vCPUs (AMD EPYC).", "HSE06-D3(BJ) single points on 3 structures in the DFT code, with a search for lower electronic states (148 atoms): 47 s on one H100.", "r²SCAN+rVV10 force constants by finite differences in the DFT code, 5 runs (144 to 148 atoms): 735 to 2,791 s each on 16 vCPUs (AMD EPYC, AMD EPYC 9755, Intel Xeon, Intel Xeon Platinum 8259CL).", "r²SCAN+rVV10 force constants by finite differences in the DFT code (4 atoms): 55 s on 8 vCPUs (AMD EPYC)."]}